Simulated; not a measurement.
{"formula": "K3AgMn2Cl8", "space_group": "P-3m1", "property": "effective masses", "method": {"name": "r²SCAN+U+rVV10 without spin–orbit coupling or phonons, as the bare bands' conductivity masses, averaged over each edge's carriers at 300 K", "program": "The DFT code and BoltzTraP2 26.3.1", "known_error": "We have no test on magnets, whose masses depend strongly on the functional and the U."}, "notes": ["A carrier's mass is the harmonic mean over directions.", "The distance to the next band is the least at one k-point, among the states within 0.1 eV of the edge.", "The masses are averaged over magnetic domains.", "The moments are held in their order, which a real crystal may have lost at 300 K. Another order, even of nearly the same energy, can halve or double a heavy mass.", "Values are capped at 50 mₑ. A heavier mass is only rough, and the interpolation's noise can make it far too light.", "These masses can depend strongly on the U, and with the same U two codes differed by a quarter in one of our tests. Real carriers in such a crystal may hop as small polarons, which are left out.", "The remaining notes are on the crystal's structure and ground state.", "In our tests on five chlorides and bromides, the gap in r²SCAN with a U was up to 1.5 eV too narrow.", "r²SCAN+U+rVV10 can choose the wrong magnetic order, or give one to a crystal that really has none."], "structure": {"cell": {"a": 7.166, "c": 8.927}, "sites": [["K", "1a", 0, 0, 0], ["K", "2d", "1/3", "2/3", 0.4039], ["Ag", "1b", 0, 0, 0.5], ["Mn", "2d", "1/3", "2/3", 0.8169], ["Cl", "2d", "1/3", "2/3", 0.0736], ["Cl", "6i", 0.1648, 0.8352, 0.693]], "relaxed_in": "r²SCAN+U+rVV10 (U = 1.7 eV on Mn)", "starting_structure": "a calculated one from the Alexandria database"}, "values": {"electron_mass_mₑ": 0.55, "electron_masses_by_direction_mₑ": {"in the ab plane": 0.55, "along c": 0.56}, "electron_density_of_states_mass_mₑ": 0.53, "effective_density_of_conduction_states_at_300_K_per_cm3": 9.8e+18, "distance_to_the_next_conduction_band_of_its_spin_eV": 0.6, "hole_mass_mₑ": 2.8, "hole_masses_by_direction_mₑ": {"in the ab plane": 1.9, "along c": "over 50"}, "hole_density_of_states_mass_mₑ": 5.0, "effective_density_of_valence_states_at_300_K_per_cm3": 2.8e+20, "distance_to_the_next_valence_band_of_its_spin_eV": 0.19}, "ground_state": {"method": "r²SCAN+U+rVV10", "program": "dft", "energy_above_hull_meV_per_atom": 95, "magnetic_order": "antiferromagnetic"}, "notes_on_the_results": {"notes": ["Holes: 1.88 mₑ in the ab plane and 71 along c, with a harmonic mean of 2.79. Their density-of-states mass, with all bands and valleys, is 5.01 mₑ. At the edge's own wavevector, the next band of its spin lies 0.27 eV lower. Among the states within 0.1 eV of the edge, that vertical distance falls to about 0.19 eV.", "The magnetic cell is twice as large as the crystal's primitive cell. That folds the bands, so the next band can be the same one, brought from another wavevector."]}, "run_times": {"this_property": ["r²SCAN+U+rVV10 single point with band energies, 9 runs (28 atoms, 72 k-points, spin-polarised): from 46 s (bands at 15 k-points) to 3.1 min (bands at 160 k-points) on 16 vCPUs, summing to 18 min.", "BoltzTraP2, band interpolation and Boltzmann transport (28 atoms, 10 bands, 443 irreducible k-points): 15 s on 4 vCPUs (Intel Xeon).", "Together these used 4.7 vCPU-hours."]}}